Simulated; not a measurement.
{"formula": "Pt9Ga2Sb", "space_group": "P4/mmm", "property": "optical response and colour of a metal", "method": {"name": "r²SCAN", "program": "dft", "known_error": "In our tests on 21 metals, its reflectance near 633 nm missed the measured one by 4 percentage points in the median, but by 19 to 28 in copper, TiN and AuAl₂, and in an earlier test by 38 in VN."}, "notes": ["The spectrum is that of independent particles, without local fields or spin–orbit coupling. The free electrons' damping isn't calculated, but taken as 0.1 eV. The transitions between bands are smeared by 0.1 eV, and their lifetimes, which would smooth peaks and dips, are left out.", "A reflectance is a flat surface's at normal incidence, and the colour is that of its mirror reflection in daylight. They and ε are means over polarisations. The film is free-standing and has that mean ε, and the sunlight is AM1.5G. The sphere is far smaller than the wavelength, and a value for a range is a mean over photon energy.", "The lowest plasmon is taken as the first energy at which ε₁ rises through zero with an ε₂ under 2, or under 5 if that zero is sharp. The strongest peak of energy loss can lie far higher. Over 8 eV ε₁ often grazes zero, so the plasmon can be many eV wide, and another zero could have counted. Its energy hasn't been tested against measurement."], "structure": {"cell": {"a": 3.957, "c": 11.861}, "sites": [["Pt", "1a", 0, 0, 0], ["Pt", "2e", 0, 0.5, 0.5], ["Pt", "2g", 0, 0, 0.3367], ["Pt", "4i", 0, 0.5, 0.175], ["Ga", "2h", 0.5, 0.5, 0.3425], ["Sb", "1c", 0.5, 0.5, 0]], "relaxed_in": "r²SCAN", "starting_structure": "a calculated one from the Alexandria database"}, "values": {"unscreened_plasma_energy_of_free_electrons_eV": 2.41, "least_unscreened_plasma_energy_over_polarisations_eV": 2.12, "polarisation_of_plasmon_and_onset": "across c", "lowest_plasmon_eV": 22.96, "interband_onset_eV": null, "reflectance_percent": {"450 nm": 60, "550 nm": 64, "633 nm": 61, "650 nm": 61}, "permittivity_at_633_nm": {"ε1": 16, "ε2": 42}, "interband_ε2": {"0.5 eV": 22, "0.75 eV": 18, "1 eV": 21, "1.25 eV": 24, "1.5 eV": 34, "2 eV": 42, "3 eV": 23, "5 eV": 8.8}, "colour_CIELAB": {"L*": 84, "a*": -2, "b*": 2, "C*": 3}, "sunlight_absorbed_by_an_opaque_piece_percent": 42, "daylight_through_a_10_nm_film_percent": 10, "width_of_hyperbolic_range_eV": 0.0, "absorption_of_a_small_sphere_in_water_um2_per_um3": {"400 to 700 nm": 8.4, "700 to 1350 nm": 2.0}, "mean_interband_ε2_from_800_to_2500_nm": 23}, "ground_state": {"method": "r²SCAN", "program": "dft", "energy_above_hull_meV_per_atom": 28, "magnetic_order": "none"}, "notes_on_the_results": {"notes": ["The free electrons' plasma energy is 2.41 eV (2.5 across c and 2.1 along c). The plasmon is given for light polarised across c, where the crystal conducts best. That polarisation's ε₁ first rises through zero at 0.38 eV, but with an ε₂ of 30 that is too damped to count as a plasmon. The lowest zero that is sharp, or has little loss, is the plasmon at 22.96 eV.", "Up to 8 eV, the mean ε₂ of the transitions between bands has a local peak of 43 at 2.1 eV. For light polarised across c, the ε₂ of the transitions between bands is already over 1 at 0.3 eV, the lowest energy that is looked at, so no onset is given. A clear window, in which it stays under 1 just above the plasmon, is looked for only where the plasmon lies under 5 eV.", "The absorption of a small sphere of it in water has no strong, clear peak between 0.5 and 5 eV, but rises to 54 μm² per μm³ by 5 eV. The sphere's plasmon needs ε₁ near −3.5 and a small ε₂.", "From 6.54 eV to 6.66 eV, ε₁ is negative for one polarisation and positive for another, and that is the widest of several such stretches. But to count as hyperbolic it has to be larger in size than ε₂ in both, and no such range is 0.05 eV wide. Within that stretch it comes nearest at 6.60 eV, where ε is 0.31 + 7.7i across c and −0.31 + 7.6i along c."]}, "run_times": {"this_property": ["r²SCAN single point with independent-particle optics (12 atoms, 324 k-points, 162-point k-mesh for the optics, 206 bands, k·p interpolation between the k-points): 2.0 min on 4 vCPUs (AMD EPYC)."]}}